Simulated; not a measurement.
{"formula": "Ba2TaOS3", "space_group": "Immm", "property": "orbital make-up of the electronic states", "method": {"name": "r²SCAN, with Löwdin's projections of the states", "program": "our DFT code", "known_error": "In our tests on 61 crystals, our DFT code and VASP agreed within 0.05 eV on a centre and 1 point on a share nine times in ten, but another choice of orbitals often changes a share by 10 to 60% of itself, and typically moves a centre by 0.1 eV, or by 0.3 for an early metal's d and 0.7 for a metal's p."}, "notes": ["Our DFT code projects the states on free atoms' orbitals, made orthogonal by Löwdin's method, and our own script averages over energy, so counts and shares are approximate.", "A shell's centre is the mean energy of the middle 80% of its filled states, over all its element's atoms, and its marks are the means around their 10% and 90% points. Its count includes its share of the bonds, so a formally empty shell has one too.", "What a shell has below the lowest energy that is counted, as in the 2s bands of N, O and F, is left out, so its count can be short.", "Energies are from the Fermi level, and states are counted down to −12 eV, or −17 for Ba 5p. A shell may have gaps between its marks, so its centre is a mean and needn't be a level. Weight in a distant band can pull a mark far out, and the centre too.", "Densities of states are of both spins, and are converged to about 5%, except beside narrow peaks and in dips. Those at the Fermi level are averaged over about 0.1 eV, so beside a steep edge they take in its tail.", "The rest of the states lies in shells that aren't named, such as most elements' outer s, or in no orbital, as between the atoms. Most metals' empty p shells aren't projected on, so their neighbours' counts and shares take in part of that weight.", "The empty d shell of Ba is projected on for the shares, and not for the counts.", "The d shell of Ba is wide enough to take in part of the neighbours' states, so its weight at the Fermi level can be too high.", "These states are calculated without spin–orbit coupling, which would split Ba 5p and Ta 5d."], "values": {"filled_shells": {"Ba 5p": {"electrons_per_atom": 6.0, "centre_eV": -13.77, "lower_mark_eV": -14.8, "upper_mark_eV": -12.5}, "Ta 5d": {"electrons_per_atom": 3.1, "centre_eV": -4.28, "lower_mark_eV": -6.8, "upper_mark_eV": -0.3}, "O 2p": {"electrons_per_atom": 4.9, "centre_eV": -5.4, "lower_mark_eV": -7.4, "upper_mark_eV": -3.2}, "S 3p": {"electrons_per_atom": 5.0, "centre_eV": -3.73, "lower_mark_eV": -5.6, "upper_mark_eV": -2.7}}, "states_at_the_fermi_level_per_eV_per_atom": 0.18, "mean_states_per_eV_per_atom_in_ranges_from_the_fermi_level": {"−1.5 to 0 eV": 0.095, "−0.3 to 0 eV": 0.23, "0 to 0.3 eV": 0.18, "0 to 1.5 eV": 0.35}, "shares_at_the_fermi_level_percent": {"Ta 5d": 71, "S 3p": 13, "Ba 5d": 9, "O 2p": 2, "the rest": 6}, "states_at_the_fermi_level_per_eV_per_atom_of_its_element": {"Ba 5d": 0.057, "Ta 5d": 0.91, "O 2p": 0.022, "S 3p": 0.056}}, "structure": {"cell": {"a": 4.041, "b": 4.905, "c": 16.25}, "sites": [["Ba", "4i", 0, 0, 0.3537], ["Ta", "2a", 0, 0, 0], ["O", "2b", 0, 0.5, 0.5], ["S", "2d", 0.5, 0, 0.5], ["S", "4i", 0, 0, 0.1581]], "relaxed_in": "r²SCAN", "starting_structure": "a calculated one from the Alexandria database"}, "ground_state": {"method": "r²SCAN", "program": "our DFT code", "energy_above_hull_meV_per_atom": 74, "magnetic_order": "none"}, "notes_on_the_results": {"notes": ["Within 1.5 eV of the Fermi level the density of states, per eV and atom and averaged over about 0.1 eV, is highest (0.49) at the upper end of that range. Unaveraged, it is under 0.002, as in a gap or a very light band, from about −2.19 to −0.89 eV."]}, "run_times": {"this_property": ["Our DFT code, r²SCAN single point with density of states, 2 runs (7 atoms, 9×9×9 k-mesh, 17×17×17 k-mesh for the density of states): 27 to 30 s each on 16 vCPUs (AMD EPYC).", "Of these, the runs added for the analysis of the shells (methods run: r²SCAN) used 7.2 vCPU-minutes.", "Of these, the runs added for the analysis of the Fermi level (methods run: r²SCAN) used 8.0 vCPU-minutes.", "A calculation may also rest on runs that weren't added for it."]}}